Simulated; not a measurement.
{"formula": "Ba2IrZn", "space_group": "Amm2", "property": "relaxed structure and formation energy", "method": {"name": "r²SCAN", "program": "our DFT code", "known_error": "On alloys and other crystals with few anions or none in our tests, it missed measured formation enthalpies by 0.05 eV per atom and volumes by 1.5% on average. Its competing phases and elements may have used any of our builds. Put on one zero, their energies agreed within 0.13 meV per atom in nine of ten, but about one magnetic run in fifty ended in another state."}, "notes": ["A learned potential took the relaxation's first steps, and DFT finished it. No distortion of lower symmetry was looked for, except any that an order of spins or orbitals brings, so the crystal may be unstable against one.", "The values with spin–orbit coupling rest on a further run, with no atom moved. All the others leave it out. In our tests on six compounds, our DFT code and VASP differed by 0.01 eV per atom on average in the coupling's effect on the formation energy.", "The hull is built from a list of measured and predicted phases of these elements, in the same method. Most of those were relaxed by a learned potential and then loosely by DFT, which in a few left the potential's cell as it was.", "In our tests the cohesive energies of 22 transition metals missed by 0.4 eV per atom on average, and a compound carries its elements' errors in proportion.", "The states at the Fermi level are averaged over about 0.1 eV.", "A label such as Ba1 counts that element's sites, in the structure's order.", "The formation energy is relative to bcc Ba, fcc Ir and hcp Zn."], "structure": {"cell": {"a": 4.568, "b": 4.714, "c": 11.735}, "sites": [["Ba", "2a", 0, 0, 0], ["Ba", "2b", 0.5, 0, 0.2808], ["Ir", "2a", 0, 0, 0.6804], ["Zn", "2b", 0.5, 0, 0.5916]], "relaxed_in": "r²SCAN", "before_relaxation": {"source": "a calculated one from the Alexandria database", "space_group": "Amm2", "cell": {"a": 4.592, "b": 4.729, "c": 11.969}, "sites": [["Ba", "2a", 0, 0, 0], ["Ba", "2b", 0.5, 0, 0.2801], ["Ir", "2a", 0, 0, 0.684], ["Zn", "2b", 0.5, 0, 0.5903]]}}, "values": {"formation_energy_eV_per_atom": -0.248, "energy_above_hull_meV_per_atom": 75, "cohesive_energy_eV_per_atom": 3.42, "band_gap_eV": 0.0, "states_at_fermi_level_per_eV_per_atom": 0.62, "unenhanced_sommerfeld_coefficient_mJ_per_K2_per_mol_of_atoms": 1.47, "density_g_per_cm3": 6.99, "volume_Å3_per_atom": 31.59, "magnetic_order": "none", "formation_energy_with_spin_orbit_eV_per_atom": -0.23, "band_gap_with_spin_orbit_eV": 0.0, "states_at_fermi_level_with_spin_orbit_per_eV_per_atom": 0.57, "dimensions_of_bonding": 3, "is_polar": true, "nearest_neighbours_Å": {"Ir–Zn": 2.51, "Ba–Ir": 3.17, "Ba–Zn": 3.24}, "neighbours": {"Ba1": "3 Ir (2 at 3.17 and 1 at 3.75 Å), 4 Zn at 3.45 Å and 6 Ba (2 at 4.01 and 4 at 4.17 Å)", "Ba2": "3 Zn (2 at 3.24 and 1 at 3.65 Å), 4 Ir at 3.49 Å and 6 Ba (2 at 4.01 and 4 at 4.17 Å)", "Ir": "2 Zn at 2.51 Å (131° apart) and 7 Ba (2 at 3.17, 4 at 3.49 and 1 at 3.75 Å)", "Zn": "2 Ir at 2.51 Å (131° apart) and 7 Ba (2 at 3.24, 4 at 3.45 and 1 at 3.65 Å)"}, "lowest_mixture_of_other_formulas": [{"formula": "BaIrZn3", "space_group": "Imma", "share_of_atoms": 0.417, "formation_energy_eV_per_atom": -0.393, "structure_is_from": "OQMD"}, {"formula": "Ba4Ir", "space_group": "Cmmm", "share_of_atoms": 0.396, "formation_energy_eV_per_atom": -0.211, "structure_is_from": "OQMD"}, {"formula": "Ba8Ir7", "space_group": "P-6m2", "share_of_atoms": 0.188, "formation_energy_eV_per_atom": -0.312, "structure_is_from": "our own calculations"}], "energy_above_that_mixture_meV_per_atom": 58}, "notes_on_the_results": {"notes": ["The crystal lies 75 meV per atom above another structure of this formula, one from OQMD in space group R3m. That structure has a formation energy of −0.323 eV per atom and 37.4 Å³ per atom, and is listed with 4 atoms in its primitive cell. On its own mesh of k-points, that structure's gap is zero in r²SCAN.", "No lower state came from starting with parallel spins."]}, "run_times": {"relaxation_and_ground_state": ["The learned potential PET-MAD, first guess at the structure, which DFT may not use (4 atoms): 9 s on 4 vCPUs (AMD EPYC).", "Our DFT code, r²SCAN single point, 4 runs (4 atoms): from 12 s (256 k-points, light settings) to 23 s (256 k-points, spin-polarised, light settings) on 4 vCPUs (Intel Xeon), summing to 75 s.", "Our DFT code, r²SCAN relaxation (4 atoms, 336 k-points, 10 steps): 64 s on 4 vCPUs (Intel Xeon).", "Our DFT code, r²SCAN relaxation (4 atoms, 1,600 k-points, 6 steps): 28 s on 16 vCPUs (Intel Xeon).", "Our DFT code, r²SCAN single point with band energies (4 atoms, 420 k-points, bands at 268 k-points): 33 s on 4 vCPUs (Intel Xeon).", "Our DFT code, r²SCAN single point with density of states (4 atoms, 1,296 k-points): 62 s on 4 vCPUs (Intel Xeon).", "Our DFT code, r²SCAN+SOC single point with density of states (4 atoms, 1,296 k-points): 71 s on 16 vCPUs (Intel Xeon).", "Together these used 43 vCPU-minutes."]}}